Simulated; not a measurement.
{"formula": "CrO2", "space_group": "P4_2/mnm", "property": "the band gap in LAK, TASK, mTASK or HLE17, semilocal stand-ins for a hybrid", "method": {"name": "a meta-GGA made for gaps, starting from the crystal as relaxed in r²SCAN+U (U = 1 eV on Cr)", "program": "VASP 6.6.1", "settings": {"functional": "TASK"}, "run_in": "TASK", "in_general": "Each meta-GGA is self-consistent on the ground state's structure and magnetic order, without spin–orbit coupling. In our tests against measured gaps, mean errors for s–p semiconductors and wide-gap insulators were: TASK +0.1 and −0.5 eV, mTASK +0.4 and +0.5, LAK −0.2 and −2.4, HLE17 −0.3 and −1.7, and r²SCAN −0.6 and −2.5. All were low for oxides with empty d shells, and TASK averaged −0.7 in oxides and fluorides. VASP gives the levels, and our own scripts find the band edges. Any check in GPAW calls Libxc through a wrapper of our own for LAK and HLE17, and makes some of its PAW files afresh."}, "values": {"band_gap_in_TASK_in_eV": 0, "excess_of_the_least_direct_gap_over_the_band_gap_in_TASK_in_eV": null}, "structure": {"cell": {"a": 4.41, "c": 2.925}, "sites": [["Cr", "2a", 0, 0, 0], ["O", "4f", 0.3025, 0.3025, 0]], "relaxed_in": "r²SCAN+U (U = 1 eV on Cr)", "starting_structure": "a measured one from the Crystallography Open Database"}, "notes_on_the_results": {"notes": ["Band gap in TASK, by VASP, on the structure and in the magnetic order that r²SCAN+U gave: none, so it is a metal. It is a half-metal, with a gap of 3.47 eV in the minority spin. It keeps the ground state's symmetry and order of moments, so a gapped state with the orbitals or the charges ordered otherwise would be missed. It has no U, but was started by a run in r²SCAN with one, in the ground state's filling of the d orbitals, and kept that filling.", "Band gap in r²SCAN+U itself, by our DFT code in the ground state: none, so it is a metal.", "Moments within atomic spheres in TASK: Cr 2.00 μB (r²SCAN+U has 1.91), O 0.22 μB (r²SCAN+U has 0.16)."]}, "run_times": {"this_calculation": ["VASP, TASK ground state and band-edge search, including its r²SCAN+U start (6 atoms, 350 k-points, spin-polarised): 4.5 min on 16 vCPUs (Intel Xeon)."]}}